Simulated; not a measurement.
{"formula": "HfTiAs2", "space_group": "P6_3mc", "property": "optical response and colour of a metal", "method": {"name": "r²SCAN", "program": "dft", "known_error": "In our tests on 21 metals, its reflectance near 633 nm missed the measured one by 4 percentage points in the median, but by 19 to 28 in copper, TiN and AuAl₂, and in an earlier test by 38 in VN."}, "notes": ["The spectrum is that of independent particles, without local fields or spin–orbit coupling. The free electrons' damping isn't calculated, but taken as 0.1 eV. The transitions between bands are smeared by 0.1 eV, and their lifetimes, which would smooth peaks and dips, are left out.", "A reflectance is a flat surface's at normal incidence, and the colour is that of its mirror reflection in daylight. They and ε are means over polarisations. The film is free-standing and has that mean ε, and the sunlight is AM1.5G. The sphere is far smaller than the wavelength, and a value for a range is a mean over photon energy. The dip is the lowest clear local minimum from 390 to 750 nm, and its place is only rough.", "The lowest plasmon is taken as the first energy at which ε₁ rises through zero with an ε₂ under 2, or under 5 if that zero is sharp. The strongest peak of energy loss can lie far higher. Over 8 eV ε₁ often grazes zero, so the plasmon can be many eV wide, and another zero could have counted. Its energy hasn't been tested against measurement."], "values": {"unscreened_plasma_energy_of_free_electrons_eV": 2.63, "least_unscreened_plasma_energy_over_polarisations_eV": 2.01, "polarisation_of_plasmon_and_onset": "across c", "lowest_plasmon_eV": 19.32, "interband_onset_eV": null, "reflectance_percent": {"450 nm": 39, "550 nm": 45, "633 nm": 50, "650 nm": 50}, "permittivity_at_633_nm": {"ε1": 0.27, "ε2": 17}, "dip_in_reflectance": {"wavelength_nm": 450, "reflectance_percent": 39}, "interband_ε2": {"0.5 eV": 54, "0.75 eV": 45, "1 eV": 37, "1.25 eV": 31, "1.5 eV": 25, "2 eV": 16, "3 eV": 13, "5 eV": 9.8}, "colour_CIELAB": {"L*": 74, "a*": 0, "b*": 6, "C*": 6}, "sunlight_absorbed_by_an_opaque_piece_percent": 47, "daylight_through_a_10_nm_film_percent": 31, "width_of_hyperbolic_range_eV": 0.0, "absorption_of_a_small_sphere_in_water_um2_per_um3": {"400 to 700 nm": 16, "700 to 1350 nm": 5.7}, "mean_interband_ε2_from_800_to_2500_nm": 37}, "structure": {"cell": {"a": 3.726, "c": 12.346}, "sites": [["Hf", "2b", "1/3", "2/3", 0], ["Ti", "2b", "1/3", "2/3", 0.2654], ["As", "2a", 0, 0, 0.3748], ["As", "2b", "1/3", "2/3", 0.637]], "relaxed_in": "r²SCAN", "starting_structure": "a calculated one from the Open Quantum Materials Database"}, "ground_state": {"method": "r²SCAN", "program": "dft", "energy_above_hull_meV_per_atom": 0, "magnetic_order": "none"}, "notes_on_the_results": {"notes": ["The free electrons' plasma energy is 2.63 eV (2.9 across c and 2.0 along c). The plasmon is given for light polarised across c, where the crystal conducts best. That polarisation's ε₁ first rises through zero at 1.26 eV, but with an ε₂ of 20 that is too damped to count as a plasmon. The lowest zero that is sharp, or has little loss, is the plasmon at 19.32 eV.", "Up to 8 eV, the mean ε₂ of the transitions between bands has a local peak of 14 at 3.6 eV. For light polarised across c, the ε₂ of the transitions between bands is already over 1 at 0.3 eV, the lowest energy that is looked at, so no onset is given. A clear window, in which it stays under 1 just above the plasmon, is looked for only where the plasmon lies under 5 eV.", "At 633 nm, by axis, ε is 2.7 + 14i across c and −4.6 + 21i along c. Depending on the polarisation, it reflects 45% across c and 59% along c, a contrast of 14 points.", "The absorption of a small sphere of it in water has no strong, clear peak between 0.5 and 5 eV, but rises to 49 μm² per μm³ by 5 eV. The sphere's plasmon needs ε₁ near −3.5 and a small ε₂.", "From 1.31 eV to 2.67 eV, ε₁ is negative for one polarisation and positive for another, and that is the widest of several such stretches. But to count as hyperbolic it has to be larger in size than ε₂ in both, and no such range is 0.05 eV wide. Within that stretch it comes nearest at 2.11 eV, where ε is 3.3 + 13i across c and −4.5 + 17i along c."]}, "run_times": {"this_property": ["r²SCAN single point with independent-particle optics (8 atoms, 576 k-points, 134 bands, k·p interpolation between the k-points): 1.8 min on 4 vCPUs (AMD EPYC)."]}}